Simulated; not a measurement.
{"formula": "HfN", "space_group": "Fm-3m", "property": "the elastic constants, and the bulk, shear and Young's moduli", "method": {"name": "small strains, starting from the crystal as relaxed in vdW-DF2", "program": "VASP 6.6.1", "run_in": "vdW-DF2", "as_run": ["VASP strained the relaxed crystal, in vdW-DF2."], "in_general": "The cell is strained slightly along each independent direction, its atoms are relaxed, and the elastic constants are read from the stresses, in the ground state's own method and magnetic order. The moduli are Hill's means for a dense polycrystal at 0 K. They say how a perfect crystal gives at first, and nothing of when it yields or breaks. Our DFT code, VASP or ABINIT gives the forces and stresses, and our own scripts fit the constants to them. Outside our DFT code they also relax the atoms, and they correct VASP's stress for its cutoff."}, "notes": ["VASP strained the relaxed crystal, in vdW-DF2."], "structure": {"cell": {"a": 4.632}, "sites": [["Hf", "4a", 0, 0, 0], ["N", "4b", 0.5, 0.5, 0.5]], "relaxed_in": "vdW-DF2", "starting_structure": "a measured one from the Crystallography Open Database"}, "values": {"bulk_modulus_in_GPa": 240, "shear_modulus_in_GPa": 128, "Young's_modulus_in_GPa": 326}, "notes_on_the_results": {"notes": ["Elastic constants in GPa (atoms relaxed under strains of about 2%): C₁₁ = 497, C₁₂ = 112, C₄₄ = 96.8.", "A polycrystal, by Hill's mean: bulk modulus 240 GPa, shear modulus 128 GPa, Young's modulus 326 GPa, Poisson's ratio 0.27."]}, "run_times": {"this_calculation": ["The learned potential PET-OMat, finite-difference Hessian to precondition DFT's relaxation, 2 runs (2 atoms): 1 s each on 4 vCPUs (AMD EPYC).", "VASP, vdW-DF2 relaxation in a fixed cell for the elastic constants, 2 runs (2 atoms, 25×25×25 k-mesh, 1 step): 85 to 91 s each on 16 vCPUs (AMD EPYC).", "Together these used 47 vCPU-minutes."]}}